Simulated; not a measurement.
{"formula": "KLiMnN2", "space_group": "C2/m", "property": "magnetic ordering temperature, exchange couplings and magnons", "method": {"name": "r²SCAN linear response, with a classical Monte Carlo", "program": "The DFT code and UppASD 6.0.2"}, "notes": ["The spins are turned slightly, with all the electrons free to relax, and the energy is mapped on E = −Σ J e·e over pairs of unit vectors, so a positive J favours parallel spins.", "The Curie–Weiss temperature is much rougher than an ordering temperature, and can have the wrong sign where couplings compete.", "A coupling's neighbours are the number of such pairs that an atom of its first site has, on average.", "An element's sites are numbered as they come in the structure.", "The remaining notes are on the crystal's structure and ground state.", "r²SCAN can give a metal moments that are too large, or that the real one lacks, and can choose the wrong order."], "caution": "Some of these results are doubtful; see the notes after them.", "values": {"neel_temperature_K": 170, "mean_field_temperature_K": 1410, "curie_weiss_temperature_K": -123, "model_keeps_the_order": true, "magnon_bandwidth_meV": 494, "mean_spins_with_what_they_induce_μB": {"Mn": 2.32}, "chief_couplings": [{"pair": "Mn–Mn", "distance_Å": 2.5, "neighbours": 1, "spins": "opposed", "J_meV": -157.2}, {"pair": "Mn–Mn", "distance_Å": 3.3, "neighbours": 2, "spins": "parallel", "J_meV": 110.6}, {"pair": "Mn–Mn", "distance_Å": 4.14, "neighbours": 2, "spins": "opposed", "J_meV": -6.2}, {"pair": "Mn–Mn", "distance_Å": 6.6, "neighbours": 2, "spins": "parallel", "J_meV": -12.8}, {"pair": "Mn–Mn", "distance_Å": 7.06, "neighbours": 2, "spins": "opposed", "J_meV": -3.9}, {"pair": "Mn–Mn", "distance_Å": 8.24, "neighbours": 2, "spins": "opposed", "J_meV": -1.6}, {"pair": "Mn–Mn", "distance_Å": 9.9, "neighbours": 2, "spins": "parallel", "J_meV": -11.6}, {"pair": "Mn–Mn", "distance_Å": 10.21, "neighbours": 2, "spins": "opposed", "J_meV": -6.8}, {"pair": "Mn–Mn", "distance_Å": 10.21, "neighbours": 2, "spins": "opposed", "J_meV": 0.0}]}, "structure": {"cell": {"a": 10.846, "b": 3.301, "c": 7.569, "beta": 100.84}, "sites": [["K", "4i", 0.1479, 0, 0.1401], ["Li", "4i", 0.1909, 0, 0.5495], ["Mn", "4i", 0.4461, 0, 0.3391], ["N", "4i", 0.1002, 0, 0.7644], ["N", "4i", 0.3858, 0, 0.5555]], "relaxed_in": "r²SCAN", "starting_structure": "a calculated one from the Alexandria database"}, "ground_state": {"method": "r²SCAN", "program": "dft", "energy_above_hull_meV_per_atom": 34, "magnetic_order": "antiferromagnetic"}, "notes_on_the_results": {"notes": ["In this calculation it is a metal. The moment on N1 (0.12 μB) counts as induced, and not as a spin. Induced moments are by Hirshfeld's partitioning.", "All of one atom's couplings add up to: Mn +364 meV. In such a sum each counts as positive where it favours this order. The model fades them out between 12 and 24 Å, and each sum is of the faded ones, though the chief couplings are given whole. In the model, parallel spins lie 198 meV per spin above this order, with the structure held.", "In the model this order is stable against every small turn, so no spiral, canting or other order lies lower.", "The magnons are from linear spin-wave theory without anisotropy, and long waves travel at 34 km/s in the fastest direction and 14 in the slowest. But the long waves depend too much on distant couplings for that to be given as a value. The higher magnons would be broadened by the electrons' spin flips.", "The response is on a k-mesh of 750 points, with a smearing of 0.1 eV.", "A metal's distant couplings converge slowly. In our test on 142 metals of up to 16 atoms, by the force theorem, a k-mesh 1.5 times as fine, with the couplings faded out by 36 Å, changed the mean-field temperature by a median 1%. It changed those stiffnesses and magnon speeds that we would give as values by a median 3%, and one in ten by over 14%, and it reversed the order's stability against small turns in 9 of the metals.", "The remaining notes are on the crystal's structure and ground state.", "Without a U, r²SCAN may turn an insulating nitride with moments into a metal: in our tests HSE06 opened a gap of over 0.3 eV in 12 of 40 such metals."]}, "run_times": {"this_property": ["r²SCAN single point (10 atoms, 120 k-points, spin-polarised, light settings): 21 s on 4 vCPUs (AMD EPYC).", "r²SCAN single point with exchange couplings (10 atoms, 750 k-points, spin-polarised): 11 min on 8 vCPUs (Intel Xeon).", "UppASD, classical Heisenberg Monte Carlo temperature scan with the model's ground state and spin waves (2 spins and 864 couplings per cell, supercells of some thousands of spins): 5.4 min on 2 vCPUs (AMD EPYC).", "Together these used 1.7 vCPU-hours."]}}